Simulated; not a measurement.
{"formula": "C6H10BaNiO11", "space_group": "Cc", "property": "refractive index and optical absorption", "method": {"name": "r²SCAN+U+rVV10 by independent particles, moved to HSE06's gap, without excitons, local fields, phonons or spin–orbit coupling", "program": "dft", "known_error": "We have no test on magnets, and in our tests on 54 other crystals with direct gaps over 1.2 eV, it missed the refractive index measured below the gap by 3% on average."}, "notes": ["In a magnet one shift for all transitions is crude, and those within an ion's own shell, which colour many such crystals, are missing.", "The onsets share the error of HSE06's gap. In our tests on 44 magnetic insulators of 3d metals, HSE06 missed the measured gap, mostly an edge of absorption, by 0.7 eV on average, and was usually too wide.", "Coordinates of k are in the reciprocal axes of the conventional cell.", "The remaining notes are on the crystal's structure and ground state.", "In our tests on oxides of divalent Mn or Ni, the gap in r²SCAN with a U was mostly too narrow, by up to 1.8 eV.", "r²SCAN+U+rVV10 can choose the wrong magnetic order, or give one to a crystal that really has none."], "caution": "The crystal's structure or ground state is in some doubt; see the notes after the results.", "structure": {"cell": {"a": 11.979, "b": 13.852, "c": 7.086, "beta": 90.87}, "sites": [["Ba", "4a", 0.0009, 0.0872, 0.0023], ["Ni", "4a", 0.2395, 0.2536, 0.1347], ["H", "4a", 0.048, 0.3238, 0.211], ["H", "4a", 0.0678, 0.1557, 0.6008], ["H", "4a", 0.1187, 0.4316, 0.9056], ["H", "4a", 0.1226, 0.325, 0.392], ["H", "4a", 0.1584, 0.4442, 0.6654], ["H", "4a", 0.296, 0.1011, 0.9543], ["H", "4a", 0.3685, 0.0587, 0.5537], ["H", "4a", 0.3705, 0.1835, 0.8757], ["H", "4a", 0.4057, 0.0885, 0.3197], ["H", "4a", 0.445, 0.3803, 0.0756], ["C", "4a", 0.1385, 0.2972, 0.7628], ["C", "4a", 0.1705, 0.4021, 0.7935], ["C", "4a", 0.2326, 0.0744, 0.3555], ["C", "4a", 0.2907, 0.4109, 0.8629], ["C", "4a", 0.3472, 0.1045, 0.4334], ["C", "4a", 0.3657, 0.2097, 0.4832], ["O", "4a", 0.0201, 0.0985, 0.6201], ["O", "4a", 0.1201, 0.2686, 0.5981], ["O", "4a", 0.1219, 0.3434, 0.2568], ["O", "4a", 0.1324, 0.2419, 0.9058], ["O", "4a", 0.1745, 0.1334, 0.2585], ["O", "4a", 0.2027, 0.0103, 0.8886], ["O", "4a", 0.32, 0.3595, 0.0027], ["O", "4a", 0.3446, 0.1553, 0.9936], ["O", "4a", 0.3413, 0.2742, 0.3631], ["O", "4a", 0.3554, 0.4679, 0.7822], ["O", "4a", 0.4112, 0.2303, 0.6401]], "relaxed_in": "r²SCAN+U+rVV10 (U = 2.4 eV on Ni)", "starting_structure": "a measured one from the Crystallography Open Database"}, "values": {"refractive_index_at_long_wavelengths": 1.6, "electronic_permittivity": 2.56, "refractive_index_at_589_nm": 1.62, "refractive_index_at_589_nm_by_polarisation": {"at 24° from a": 1.55, "along b": 1.63, "at 25° from c": 1.66}, "birefringence_at_long_wavelengths": 0.103, "birefringence_at_589_nm": 0.11, "abbe_number": 55, "onset_of_direct_absorption_at_1_per_μm_eV": 6.17, "onset_above_band_gap_eV": 0.35, "onset_of_direct_absorption_at_10_per_μm_eV": 6.77, "direct_absorption_at_589_nm_per_μm": 0, "efficiency_of_an_ideal_solar_cell_0.5_μm_thick_by_direct_absorption_percent": 0.0}, "ground_state": {"method": "r²SCAN+U+rVV10", "program": "dft", "energy_above_hull_meV_per_atom": 70, "magnetic_order": "ferromagnetic", "kind_of_order_is_decided_in_this_method": false}, "notes_on_the_results": {"notes": ["Every transition is moved up by 1.26 eV, which makes the least direct gap 5.88 eV, as in HSE06. The band gap in HSE06 is 5.83 eV, and without a phonon or the flip of a spin nothing is absorbed between the two.", "The transition across r²SCAN+U+rVV10's least direct gap, at the zone-boundary point k = (0, 1, 0), is weak: its Kane energy 2|p|²/m is 0.03 eV, as a mean over polarisations. That is summed over the 2 transitions within about 0.03 eV of the lowest. The first transition at that point whose mean Kane energy is 1 eV or more lies 1.06 eV higher.", "Some polarisation reaches 1 per μm at 6.13 eV, and at 6.36 eV all of them do, a spread of 0.23 eV. The first polarisation lies along c and the last at 22° from c, 22° apart. In between, the strongest absorption falls back to 1.1 per μm, at 6.31 eV.", "Up to 13 eV, the mean ε₂, smoothed, has peaks of 1.8 at 7.2 eV, 2.2 at 8.2 eV and 2.1 at 11.0 eV.", "The remaining notes are on the crystal's structure and ground state.", "The magnetic order is undecided, since the lowest states are too close to rank with confidence."]}, "run_times": {"this_property": ["HSE06 single point with band energies (58 atoms, 8 k-points, bands at 3 k-points, spin-polarised): 3.0 min on 16 vCPUs (AMD EPYC).", "r²SCAN+U+rVV10 single point with independent-particle optics, 2 runs (58 atoms, 64 k-points, spin-polarised): 3.8 min (1 k-point for the optics, 115 empty bands) and 44 min (162 empty bands) on 16 vCPUs (AMD EPYC).", "Together these used 14 vCPU-hours."]}}